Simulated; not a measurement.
{"series": "Crystals of M(C5H4F)2 (C5H4F is Fc1cc[cH-]c1)", "what_changes": "the metal M, or the crystal's form", "about": "These values are gathered from the members' own records, and the series may have further members that aren't given here. A pair of members is compared in the methods that have both. The methods disagree on it if two put it in opposite orders, each by more than any stated margin, and it's otherwise too close to tell if one is within that margin. Signs are counted likewise. A percentage is null where the mean size is within the margin. Agreement between methods doesn't show that they're right.", "quantities": [{"quantity": "the static energy of sublimation, in kJ/mol", "methods_and_checks": ["Plane-wave PAW DFT in VASP 6.6.1, at 520 eV, without spin–orbit coupling. rev-vdW-DF2 relaxed the crystal, with its cell and in its starting symmetry unless a mode at Γ proved clearly unstable, and the free molecule. r²SCAN-D4, r²SCAN+rVV10 and, in all but the dearest crystals, PBE0-D4 are single points on those structures. The compound is taken to stay this crystal and to evaporate whole: melting, other crystal forms, the loss of a ligand and decomposition weren't calculated, so a value doesn't show that it can be sublimed. In a check against measurements, rev-vdW-DF2 met our marks for enthalpies and temperatures, but missed our mark for changes between like compounds. They're mostly halides, carbonyls, cyclopentadienyls and β-diketonates, with no amide or alkoxide. Some vibrations, single points and gases' shapes were redone after its first scores. On 69 measured crystals the enthalpy's mean error was 13% in rev-vdW-DF2, 13% in r²SCAN-D4, 19% in r²SCAN+rVV10 and 11% in PBE0-D4, with biases of +8%, +3%, +17% and +3%. Part of that is the measurements', as two of one compound differ by 13% on average, in the 39 that have several. In rev-vdW-DF2 the change between 92 like pairs was off by 14 kJ/mol (81% of its mean size), with the right sign in 40 of the 53 changes of 10 kJ/mol or more. On 29, the kelvins at which a measured pressure is reached were off by 8%, 12%, 8% and 12%, in that order of methods, and the pressures by a mean 1.0, 1.6, 1.0 and 1.7 powers of ten. For the 16 metal-organics, hypothetical packings included, log10 of the calculated pressure over the measured one averaged +1.2, +1.9, +0.1 and +2.4, and 9 M(acac)3's entropies of sublimation were 12 to 20% too high, which r²SCAN+rVV10's high enthalpies offset. Hypothetical packings were off by 24% in 25 enthalpies and 15% in 6 temperatures, in rev-vdW-DF2. The worst temperature, ZrBr4's, was off by -44%."], "members": [{"member": "Fe(C5H4F)2 in P2_1/c, COD 4088028", "rev-vdW-DF2": 89.9, "r²SCAN-D4": 83.6, "r²SCAN+rVV10": 99.1, "PBE0-D4": 76.9}, {"member": "Ru(C5H4F)2 in P2_1/c, hypothetical, packed as its analogue in COD 4088028", "rev-vdW-DF2": 97.4, "r²SCAN-D4": 91.7, "r²SCAN+rVV10": 108.6, "PBE0-D4": 85.2}], "agreement": {"margin": 2.0, "all methods": {"on_each_member's_sign": {"agree": 2, "disagree": 0}, "on_each_pair's_order": {"agree": 1, "disagree": 0}}, "r²SCAN-D4 against rev-vdW-DF2": {"on_each_member's_sign": {"agree": 2, "disagree": 0}, "on_each_pair's_order": {"agree": 1, "disagree": 0}, "mean_difference": -6.0, "mean_absolute_difference_as_percent_of_the_mean_size": 6.4, "mean_absolute_difference_in_changes_between_members_as_percent_of_their_mean_size": 8.0}, "r²SCAN+rVV10 against rev-vdW-DF2": {"on_each_member's_sign": {"agree": 2, "disagree": 0}, "on_each_pair's_order": {"agree": 1, "disagree": 0}, "mean_difference": 10.2, "mean_absolute_difference_as_percent_of_the_mean_size": 10.9, "mean_absolute_difference_in_changes_between_members_as_percent_of_their_mean_size": 26.7}, "PBE0-D4 against rev-vdW-DF2": {"on_each_member's_sign": {"agree": 2, "disagree": 0}, "on_each_pair's_order": {"agree": 1, "disagree": 0}, "mean_difference": -12.6, "mean_absolute_difference_as_percent_of_the_mean_size": 13.5, "mean_absolute_difference_in_changes_between_members_as_percent_of_their_mean_size": 10.7}}}, {"quantity": "the temperature at which the crystal's vapour pressure is 133 Pa, in K", "methods_and_checks": ["Plane-wave PAW DFT in VASP 6.6.1, at 520 eV, without spin–orbit coupling. rev-vdW-DF2 relaxed the crystal, with its cell and in its starting symmetry unless a mode at Γ proved clearly unstable, and the free molecule. r²SCAN-D4, r²SCAN+rVV10 and, in all but the dearest crystals, PBE0-D4 are single points on those structures. The compound is taken to stay this crystal and to evaporate whole: melting, other crystal forms, the loss of a ligand and decomposition weren't calculated, so a value doesn't show that it can be sublimed. Every method shares rev-vdW-DF2's harmonic vibrations. The crystal has no thermal expansion or disorder, which overstates the entropy of sublimation and the pressure. The gas is ideal, with one conformer and any mirror image. Above its melting point the real pressure is the liquid's, which is lower. In a check against measurements, rev-vdW-DF2 met our marks for enthalpies and temperatures, but missed our mark for changes between like compounds. They're mostly halides, carbonyls, cyclopentadienyls and β-diketonates, with no amide or alkoxide. Some vibrations, single points and gases' shapes were redone after its first scores. On 69 measured crystals the enthalpy's mean error was 13% in rev-vdW-DF2, 13% in r²SCAN-D4, 19% in r²SCAN+rVV10 and 11% in PBE0-D4, with biases of +8%, +3%, +17% and +3%. Part of that is the measurements', as two of one compound differ by 13% on average, in the 39 that have several. In rev-vdW-DF2 the change between 92 like pairs was off by 14 kJ/mol (81% of its mean size), with the right sign in 40 of the 53 changes of 10 kJ/mol or more. On 29, the kelvins at which a measured pressure is reached were off by 8%, 12%, 8% and 12%, in that order of methods, and the pressures by a mean 1.0, 1.6, 1.0 and 1.7 powers of ten. For the 16 metal-organics, hypothetical packings included, log10 of the calculated pressure over the measured one averaged +1.2, +1.9, +0.1 and +2.4, and 9 M(acac)3's entropies of sublimation were 12 to 20% too high, which r²SCAN+rVV10's high enthalpies offset. Hypothetical packings were off by 24% in 25 enthalpies and 15% in 6 temperatures, in rev-vdW-DF2. The worst temperature, ZrBr4's, was off by -44%."], "members": [{"member": "Fe(C5H4F)2 in P2_1/c, COD 4088028", "rev-vdW-DF2": 326.0, "r²SCAN-D4": 302.0, "r²SCAN+rVV10": 362.0, "PBE0-D4": 276.0}, {"member": "Ru(C5H4F)2 in P2_1/c, hypothetical, packed as its analogue in COD 4088028", "rev-vdW-DF2": 348.0, "r²SCAN-D4": 326.0, "r²SCAN+rVV10": 391.0, "PBE0-D4": 301.0}], "agreement": {"margin": 5.0, "all methods": {"on_each_member's_sign": {"agree": 2, "disagree": 0}, "on_each_pair's_order": {"agree": 1, "disagree": 0}}, "r²SCAN-D4 against rev-vdW-DF2": {"on_each_member's_sign": {"agree": 2, "disagree": 0}, "on_each_pair's_order": {"agree": 1, "disagree": 0}, "mean_difference": -23.0, "mean_absolute_difference_as_percent_of_the_mean_size": 6.8, "mean_absolute_difference_in_changes_between_members_as_percent_of_their_mean_size": 9.1}, "r²SCAN+rVV10 against rev-vdW-DF2": {"on_each_member's_sign": {"agree": 2, "disagree": 0}, "on_each_pair's_order": {"agree": 1, "disagree": 0}, "mean_difference": 39.5, "mean_absolute_difference_as_percent_of_the_mean_size": 11.7, "mean_absolute_difference_in_changes_between_members_as_percent_of_their_mean_size": 31.8}, "PBE0-D4 against rev-vdW-DF2": {"on_each_member's_sign": {"agree": 2, "disagree": 0}, "on_each_pair's_order": {"agree": 1, "disagree": 0}, "mean_difference": -48.5, "mean_absolute_difference_as_percent_of_the_mean_size": 14.4, "mean_absolute_difference_in_changes_between_members_as_percent_of_their_mean_size": 13.6}}}]}